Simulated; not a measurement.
{"formula": "Er3FeSi3", "space_group": "C2/m", "property": "magnetic ground state among collinear orders", "method": {"name": "r²SCAN", "program": "our DFT code", "known_error": "On metals of V to Ni other than oxides and halides in our tests, it told rightly whether a magnet has a net moment or is an antiferromagnet in 82 of 96, made strong magnets' net moments 14% too large on average, and gave moments to 13 of 22 that have no magnetic order. Its competing phases and elements may have used one too. Put on one zero, their energies agreed within 0.13 meV per atom in nine of ten, but about one magnetic run in fifty ended in another state."}, "notes": ["The moments are spins alone, and a site's is that within a sphere whose radius is about 0.4 of its atom's shortest bond.", "A label such as Er1 counts that element's sites, in the structure's order.", "Er is calculated as trivalent, with its 4f electrons held in the core, so their moment and levels are left out. Its PAW file is pslibrary's, regenerated with an added f projector that was set by agreement with VASP.", "r²SCAN puts the magnetic metals Cr, Fe and Co too low in energy beside many of their compounds, so one that has been made can seem unstable, most of all where that element is among its competing phases.", "r²SCAN can give a metal moments that are too large, or that the real one lacks, and can choose the wrong order."], "caution": "Some of these results are doubtful; see the notes after them.", "values": {"magnetic_order_without_4f_moments": "antiferromagnetic", "kind_of_order_is_decided_in_this_method": true, "net_moment_without_4f_moments_μB_per_formula_unit": 0.0, "site_moments_without_4f_moments_μB": {"Er1": [0.03, -0.03], "Fe": [2.27, -2.27]}, "list_of_orders": [{"order": "the ground state's order (spins opposed in half of the Fe–Fe pairs at 3.25 Å, none at 5.03 Å, all at 6.40 Å and none at 10.28 Å)", "energy_meV_per_magnetic_atom": -75}, {"order": "spins opposed in half of the Fe–Fe pairs at 3.25 Å, none at 5.03 Å, none at 6.40 Å and none at 10.28 Å", "energy_meV_per_magnetic_atom": -67}, {"order": "spins opposed in half of the Fe–Fe pairs at 3.25 Å, none at 5.03 Å, all at 6.40 Å and all at 10.28 Å", "energy_meV_per_magnetic_atom": -65}, {"order": "spins opposed in half of the Fe–Fe pairs at 3.25 Å, all at 5.03 Å, none at 6.40 Å and none at 10.28 Å", "energy_meV_per_magnetic_atom": -43}, {"order": "spins opposed in all of the Fe–Fe pairs at 3.25 Å, all at 5.03 Å, all at 6.40 Å and all at 10.28 Å", "energy_meV_per_magnetic_atom": -42}, {"order": "parallel spins", "energy_meV_per_magnetic_atom": 0}]}, "structure": {"cell": {"a": 10.381, "b": 4.15, "c": 13.434, "beta": 110.8}, "sites": [["Er", "4i", 0.0256, 0, 0.3785], ["Er", "4i", 0.1016, 0, 0.9209], ["Er", "4i", 0.2476, 0, 0.2276], ["Fe", "4i", 0.2548, 0, 0.59], ["Si", "4i", 0.3615, 0, 0.4567], ["Si", "4i", 0.3861, 0, 0.9247], ["Si", "4i", 0.4505, 0, 0.7627]], "relaxed_in": "r²SCAN", "starting_structure": "a calculated one from the Materials Project"}, "ground_state": {"method": "r²SCAN", "program": "our DFT code", "energy_above_hull_meV_per_atom": 3}, "notes_on_the_results": {"notes": ["By their coarse meshes of k-points, the list's energies can be several meV off.", "Spins are opposed in half of the Fe–Fe pairs at 3.16 Å and in all at 4.15 Å. The spins form (1 1 −1) layers 1.2 to 2.5 Å apart, two up and two down.", "This is the lowest state found from 20 collinear starts. The list's distances and energies, per Fe, are from rougher runs with fewer k-points, on the structure relaxed from parallel spins. With the two compared states relaxed and with the full k-points, this state lies 98 meV per Fe below parallel spins. The list leaves out further states, from −42 up.", "In its magnetic order, a distortion shifts atoms by up to 0.02 Å, which is averaged out in the structure that is given."]}}